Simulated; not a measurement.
{"formula": "K2PdF6", "space_group": "P-3m1", "property": "lattice thermal conductivity", "of": {"temperature_K": 300}, "method": {"name": "the phonons' Boltzmann equation with three-phonon, four-phonon and isotope scattering, and wave-like tunnelling between branches, on forces from r²SCAN", "program": "The DFT code, phono3py 4.13 and FourPhonon 1.3, with our own scripts for the force constants", "known_error": "In our test of r²SCAN near 300 K on 7 crystals with such strongly damped phonons, it was typically a factor of 1.4 from the measured value, and mostly too low."}, "notes": ["The crystal is taken as perfectly ordered, and any mixing of its elements on one kind of site, as in a solid solution, would usually lower the conductivity, and greatly if their masses differ widely.", "The conductivity is a mean over directions, for the perfect lattice as it is at 0 K, whether or not that survives to this temperature.", "The force constants were fitted to the forces in 100 randomly displaced supercells, with Born charges found by perturbation theory with r²SCAN.", "The strongest bonds set the cubic forces' share, which says little of a loosely held atom.", "The carriers' medians are weighted by the heat that each mode carries, and that of the free path needn't be the product of the other two. These medians follow whichever modes still carry the heat, so more scattering can raise them.", "Branches are counted from the lowest at each wavevector.", "The phonons' mesh has 1,053 wavevectors, and a listed mode's share of the heat is that of all its equivalent wavevectors together. The modes nearest Γ also stand for the longer waves that the mesh misses, so their shares, and those of the lowest frequencies, depend on the mesh. The four-phonon rates are sampled at random, so the lifetime and share of a mode that is scattered mostly that way can be far off.", "Tunnelling between branches is in the conductivity, and is left out of the shares of the heat and of the medians.", "The grains' walls are taken to scatter every phonon. The values by axis within one grain have the bulk crystal's tunnelling.", "Wavevectors q are in the reciprocal axes of the conventional cell.", "The remaining notes are on the crystal's structure and ground state.", "In our tests on compounds of Rh, Ir, Pd, Pt or Au with oxygen or a halogen, the gap in r²SCAN was typically 30 to 50% narrower than HSE06's, which may itself be too wide."], "caution": "Some of these results are doubtful; see the notes after them.", "values": {"conductivity_W_per_m_K": 1.1, "conductivity_by_axis_W_per_m_K": {"a": 1.1, "b": 1.1, "c": 1.0}, "isotopically_pure_conductivity_W_per_m_K": 1.1, "conductivity_in_100_nm_grains_W_per_m_K": 1.0, "conductivity_by_axis_within_one_100_nm_grain_W_per_m_K": {"a": 1.0, "b": 1.0, "c": 0.93}, "frequency_below_which_heat_is_carried_in_100_nm_grains_cm-1": {"50%": 58, "90%": 236}, "percent_of_heat_by_the_lowest_three_branches_in_100_nm_grains": 81, "lattice_thermal_diffusivity_mm2_per_s": 0.45, "isochoric_heat_capacity_MJ_per_m3_K": 2.44, "heat_carriers": {"median_free_path_nm": 5.7, "median_speed_km_per_s": 2.0, "median_lifetime_ps": 2.6, "percent_of_heat_capacity_that_carries_half_the_heat": 1.7}, "frequency_below_which_heat_is_carried_cm-1": {"50%": 54, "90%": 226}, "percent_of_heat_by_frequency_cm-1": {"0 to 100": 85, "100 to 200": 4, "200 to 300": 6, "300 to 400": 0, "400 to 500": 0, "500 to 600": 3, "over 600": 2}, "percent_of_heat_by_branch": {"1": 19, "2": 33, "3": 31, "4": 1, "5": 1, "6": 1, "7 to 27": 15}, "modes_that_carry_the_most_heat": [{"branch": 3, "at": "q = (1/9, 0, 0)", "equivalent_wavevectors": 6, "frequency_cm-1": 31, "speed_km_per_s": 4.1, "lifetime_ps": 9.8, "percent_of_heat": 6.5}, {"branch": 2, "at": "q = (1/9, 0, 0)", "equivalent_wavevectors": 6, "frequency_cm-1": 18, "speed_km_per_s": 2.4, "lifetime_ps": 12, "percent_of_heat": 2.7}, {"branch": 3, "at": "q = (0, 1/9, 1/13)", "equivalent_wavevectors": 6, "frequency_cm-1": 36, "speed_km_per_s": 3.8, "lifetime_ps": 4.9, "percent_of_heat": 2.3}, {"branch": 3, "at": "q = (1/9, 1/9, 1/13)", "equivalent_wavevectors": 12, "frequency_cm-1": 54, "speed_km_per_s": 3.5, "lifetime_ps": 3.3, "percent_of_heat": 2.0}, {"branch": 3, "at": "q = (0, 0, 1/13)", "equivalent_wavevectors": 2, "frequency_cm-1": 20, "speed_km_per_s": 3.5, "lifetime_ps": 16, "percent_of_heat": 1.9}, {"branch": 3, "at": "q = (1/9, 0, 1/13)", "equivalent_wavevectors": 6, "frequency_cm-1": 33, "speed_km_per_s": 3.5, "lifetime_ps": 4.8, "percent_of_heat": 1.9}, {"branch": 3, "at": "q = (1/9, 1/9, 0)", "equivalent_wavevectors": 6, "frequency_cm-1": 52, "speed_km_per_s": 3.7, "lifetime_ps": 4.5, "percent_of_heat": 1.6}, {"branch": 3, "at": "q = (2/9, 0, 0)", "equivalent_wavevectors": 6, "frequency_cm-1": 60, "speed_km_per_s": 3.6, "lifetime_ps": 4.8, "percent_of_heat": 1.6}], "heat_capacity_weighted_anharmonic_linewidth_percent_of_frequency": 6.8, "that_linewidth_without_four_phonon_scattering_percent": 3.7, "cubic_forces_at_classical_thermal_displacements_percent_of_harmonic": 18, "four_phonon_percent_of_heat_carrying_phonons_scattering": 25, "tunnelling_percent_of_conductivity": 18}, "structure": {"cell": {"a": 5.709, "c": 4.616}, "sites": [["K", "2d", "1/3", "2/3", 0.2835], ["Pd", "1a", 0, 0, 0], ["F", "6i", 0.1627, 0.8373, 0.7736]], "relaxed_in": "r²SCAN", "starting_structure": "a calculated one from the Materials Project"}, "ground_state": {"method": "r²SCAN", "program": "dft", "energy_above_hull_meV_per_atom": 0, "magnetic_order": "none"}, "notes_on_the_results": {"notes": ["The conductivity would be 45% higher without four-phonon scattering, and 1% higher in the relaxation-time approximation.", "Our own correction for the longest sound waves, which phono3py's mesh samples poorly, gives 8% of the conductivity.", "Tunnelling isn't calculated again for the mean values without four-phonon scattering, with one isotope of each element and in grains, but is held at 0.20 W/(m K).", "By the fitted force constants, the lowest optical mode at Γ is 72 cm⁻¹, moving the atoms mostly perpendicular to c, with 100% of its kinetic energy on F; and the lowest mode of the waves that double the cell, at M, is 42 cm⁻¹, moving the atoms mostly along c, with 49% of its kinetic energy on F and 47% on Pd.", "At 300 K its phonons are strongly damped. Heat then also shifts their frequencies, which is left out, and can change the value by a third or more.", "A separate calculation of its harmonic spectrum, by frozen waves, found no imaginary mode at its own wavevectors.", "The remaining notes are on the crystal's structure and ground state.", "Learned potentials relaxed some other structures of this formula and put them higher, and DFT didn't calculate them, so one may still be lower."]}, "run_times": {"this_property": ["Drawing of randomly displaced supercells: 2 s on 4 vCPUs (Intel Xeon).", "r²SCAN single point, 86 runs: from 11 s (27 atoms, 12 k-points) to 30 s (45 atoms, 9 k-points) on 4 vCPUs (AMD EPYC), summing to 28 min.", "r²SCAN single point, 18 runs (45 atoms, 12 k-points): 11 to 16 s each on 16 vCPUs, summing to 3.9 min.", "r²SCAN DFPT permittivity and Born charges with their ground state (9 atoms, 150 k-points, further k-points of its own for the field's response): 10 s on 16 vCPUs (AMD EPYC).", "phono3py and FourPhonon, phonon Boltzmann transport with three-phonon scattering and randomly sampled four-phonon processes, after a fit of force constants to given forces (9 atoms, 1,053 three-phonon q-points): 4.8 min on 16 vCPUs (Intel Xeon).", "Together these used 4.2 vCPU-hours."]}}